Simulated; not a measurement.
{"formula": "GeSi", "space_group": "F-43m", "property": "point defect", "of": {"defect": "Ga on Ge's site"}, "method": {"name": "r²SCAN supercell at one k-point, searched from several starting structures in PBEsol, corrected for its size, and set against HSE06's band edges", "program": "VASP 6.6.1, with our DFT code for the band edges and the permittivity, and pydefect 0.10.1 for the correction", "known_error": "Twenty-four acceptors' levels were 0.26 eV from measured ones on average, and mostly too deep; formation energies were 0.5 eV off for Schottky and Frenkel pairs, nearly all in halides, and a like calculation of neutral oxygen vacancies was 0.8 eV off."}, "notes": ["Charges from +1 to −1 were calculated, in a supercell of 54 atoms whose images lie 11.8 Å apart. There, at one mean-value k-point, away from Γ, VASP relaxed eight defect structures with PBEsol, and then, with r²SCAN, the best at each charge that the defect held. A relaxation stops, often at its first step in the second functional, once it is predicted to gain under 4 meV more in the first or 8 meV in the second, and that gain is counted. One that runs out of steps may have up to 50 meV left. The size correction (after Kumagai and Oba) uses a static permittivity of 13.0.", "Only the nearest neighbours are listed, so longer bonds may be left out."], "caution": "Some of these results are doubtful; see the notes after them.", "values": {"host_band_gap_eV": 1.1, "stable_charges": [0, -1], "transition_levels": [{"charges": "0/-1", "above_valence_band_eV": 0.03, "below_conduction_band_eV": 1.07, "kind": "shallow acceptor"}], "formation_energy_with_fermi_level_at_valence_band_top_eV": {"0": 0.74, "-1": 0.77}, "formation_energy_with_fermi_level_in_mid_gap_eV": 0.22, "growth_for_these_energies": {"favours_the_defect": "most", "chemical_potentials_from_elements_at_0_K_eV": {"Ga": 0.0, "Ge": 0.0}, "in_equilibrium_with": ["the phases into which the crystal would decompose, in its place", "elemental Ga", "elemental Ge"]}}, "structure": {"cell": {"a": 5.545}, "sites": [["Ge", "4a", 0, 0, 0], ["Si", "4c", 0.25, 0.25, 0.25]], "relaxed_in": "r²SCAN", "starting_structure": "a calculated one from the Materials Project"}, "ground_state": {"method": "r²SCAN", "program": "our DFT code", "energy_above_hull_meV_per_atom": 13, "magnetic_order": "none"}, "notes_on_the_results": {"notes": ["Aligned by the mean electrostatic potential, HSE06's valence-band top lies 0.20 eV below r²SCAN's, and its conduction-band bottom 0.13 eV above r²SCAN's, whose gap is 0.78 eV with the supercell's settings. Unless it is said below, a deep level stays put while those edges move, so its depth changes by that edge's shift.", "The level (0/−1) is shallow: no deeper state of its hole was found by a search that began in PBEsol, and a hydrogen-like model with a calculated band mass of 0.4 free-electron masses binds it by roughly 0.032 eV.", "At a charge of −1, it has 4 Si at 2.38 Å, where Ge had 4 Si at 2.40 Å.", "These energies put the crystal 13 meV per atom above its competing phases of other formulas, which is within the functional's error, so it is taken as level with them, which narrows the chemical potentials' range or fixes them.", "With the Fermi level less than 0.33 eV below the conduction-band bottom its energy is below zero, so it would form until it had pushed the Fermi level back.", "Another form of this crystal is 5 meV per atom lower, so this one may be unstable to a distortion that this supercell can't hold.", "The remaining notes are on the crystal's structure and ground state.", "At its size, the gap in r²SCAN is typically 20 to 40% too narrow, by our tests, and can be under half the real one."]}, "run_times": {"this_property": ["Our DFT code, r²SCAN single point (2 atoms, 6×6×6 k-mesh): 2 s on 4 vCPUs (AMD EPYC 9R05).", "Our DFT code, HSE06 single point with band energies (2 atoms, 7×7×7 k-mesh, bands at 2 k-points): 6 s on 16 vCPUs (AMD EPYC).", "Our DFT code, r²SCAN single point with band energies (2 atoms, 432 k-points, bands at 4 k-points): 3 s on 4 vCPUs (Intel Xeon 6975P-C).", "Our DFT code, r²SCAN DFPT Γ-point phonons, permittivity and Born charges with their ground state (2 atoms, 7×7×7 k-mesh, 10×10×10 k-mesh for the density and further k-points of its own for the field's response): 12 s on 4 vCPUs (Intel Xeon 6975P-C).", "pydefect, finite-size charge corrections, 7 runs: 2 to 3 s each on 4 vCPUs (AMD EPYC), summing to 15 s.", "Its runs, timed or not, include those on the perfect crystal, and any on an element, but not those behind its hull of competing phases."]}}